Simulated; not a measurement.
{"formula": "SrPd2Si", "space_group": "Cmcm", "property": "orbital make-up of the electronic states", "method": {"name": "r²SCAN, with Löwdin's projections of the states", "program": "our DFT code", "known_error": "In our tests on 61 crystals, our DFT code and VASP agreed within 0.05 eV on a centre and 1 point on a share nine times in ten, but another choice of orbitals often changes a share by 10 to 60% of itself, and typically moves a centre by 0.1 eV, or by 0.3 for an early metal's d and 0.7 for a metal's p."}, "notes": ["Our DFT code projects the states on free atoms' orbitals, made orthogonal by Löwdin's method, and our own script averages over energy, so counts and shares are approximate.", "A shell's centre is the mean energy of the middle 80% of its filled states, over all its element's atoms, and its marks are the means around their 10% and 90% points. Its count includes its share of the bonds, so a formally empty shell has one too.", "Energies are from the Fermi level, and states are counted down to −12 eV, or −17 for Si 3p. A shell may have gaps between its marks, so its centre is a mean and needn't be a level. Weight in a distant band can pull a mark far out, and the centre too.", "Densities of states are of both spins, and are converged to about 5%, except beside narrow peaks and in dips. Those at the Fermi level are averaged over about 0.1 eV, so beside a steep edge they take in its tail.", "The rest of the states lies in shells that aren't named, such as most elements' outer s, or in no orbital, as between the atoms. Most metals' empty p shells aren't projected on, so their neighbours' counts and shares take in part of that weight.", "The empty d shell of Sr is projected on for the shares, and not for the counts.", "The d shell of Sr is wide enough to take in part of the neighbours' states, so its weight at the Fermi level can be too high."], "caution": "The crystal's structure or ground state is in some doubt; see the notes after the results.", "structure": {"cell": {"a": 4.087, "b": 11.495, "c": 7.053}, "sites": [["Sr", "4c", 0, 0.0619, 0.25], ["Pd", "8f", 0, 0.3217, 0.0585], ["Si", "4c", 0, 0.7864, 0.25]], "relaxed_in": "r²SCAN", "starting_structure": "a calculated one from the Alexandria database"}, "values": {"filled_shells": {"Pd 4d": {"electrons_per_atom": 9.4, "centre_eV": -3.53, "lower_mark_eV": -5.3, "upper_mark_eV": -2.1}, "Si 3p": {"electrons_per_atom": 3.1, "centre_eV": -3.51, "lower_mark_eV": -5.7, "upper_mark_eV": -0.7}}, "states_at_the_fermi_level_per_eV_per_atom": 0.39, "mean_states_per_eV_per_atom_in_ranges_from_the_fermi_level": {"−1.5 to 0 eV": 0.36, "−0.3 to 0 eV": 0.29, "0 to 0.3 eV": 0.55, "0 to 1.5 eV": 0.51}, "shares_at_the_fermi_level_percent": {"Si 3p": 28, "Sr 4d": 25, "Pd 4d": 24, "the rest": 23}, "states_at_the_fermi_level_per_eV_per_atom_of_its_element": {"Sr 4d": 0.38, "Pd 4d": 0.19, "Si 3p": 0.43}}, "ground_state": {"method": "r²SCAN", "program": "our DFT code", "energy_above_hull_meV_per_atom": 37, "magnetic_order": "none"}, "notes_on_the_results": {"notes": ["Within 1.5 eV of the Fermi level the density of states, per eV and atom and averaged over about 0.1 eV, is highest (0.59) at +0.20 eV. Within 1.5 eV of the Fermi level it is lowest (0.25) at −0.50 eV.", "The remaining notes are on the crystal's structure and ground state.", "Another structure of this formula, one built by analogy with a form of LaPd₂Si, in space group Cmcm too but with its atoms arranged differently, lies 37 meV per atom below the crystal."]}, "run_times": {"this_property": ["Our DFT code, r²SCAN single point with density of states, 2 runs (8 atoms, 405 k-points, 2,890-point k-mesh for the density of states): 17 to 18 s each on 16 vCPUs (AMD EPYC).", "Of these, the runs added for the analysis of the shells (methods run: r²SCAN) used 4.5 vCPU-minutes.", "Of these, the runs added for the analysis of the Fermi level (methods run: r²SCAN) used 4.8 vCPU-minutes.", "A calculation may also rest on runs that weren't added for it."]}}